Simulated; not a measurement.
{"formula": "SrCuMg30O32", "space_group": "P4/mmm", "property": "effective masses", "method": {"name": "r²SCAN without spin–orbit coupling or phonons, as the bare bands' conductivity masses, averaged over each edge's carriers at 300 K", "program": "The DFT code and BoltzTraP2 26.3.1"}, "notes": ["A carrier's mass is the harmonic mean over directions.", "The distance to the next band is the least at one k-point, among the states within 0.1 eV of the edge.", "The masses are averaged over magnetic domains.", "The moments are held in their order, which a real crystal may have lost at 300 K. Another order, even of nearly the same energy, can halve or double a heavy mass.", "Values are capped at 50 mₑ. A heavier mass is only rough, and the interpolation's noise can make it far too light.", "The calculated cell is nearly 64 copies of a smaller one. That folds the bands, so the next band can be the same one, brought from another wavevector.", "The remaining notes are on the crystal's structure and ground state.", "r²SCAN can choose the wrong magnetic order, or give one to a crystal that really has none."], "caution": "Some of these results are doubtful; see the notes after them.", "structure": {"cell": {"a": 8.521, "c": 8.443}, "sites": [["Sr", "1a", 0, 0, 0], ["Cu", "1b", 0, 0, 0.5], ["Mg", "1c", 0.5, 0.5, 0], ["Mg", "1d", 0.5, 0.5, 0.5], ["Mg", "2e", 0, 0.5, 0.5], ["Mg", "2f", 0, 0.5, 0], ["Mg", "4j", 0.2552, 0.2552, 0], ["Mg", "4k", 0.2498, 0.2498, 0.5], ["Mg", "8s", 0.2565, 0, 0.2561], ["Mg", "8t", 0.2507, 0.5, 0.2509], ["O", "2g", 0, 0, 0.2744], ["O", "2h", 0.5, 0.5, 0.2506], ["O", "4i", 0, 0.5, 0.2525], ["O", "4l", 0.2698, 0, 0], ["O", "4m", 0.2604, 0, 0.5], ["O", "4n", 0.2538, 0.5, 0], ["O", "4o", 0.2517, 0.5, 0.5], ["O", "8r", 0.2494, 0.2494, 0.2498]], "relaxed_in": "r²SCAN", "starting_structure": "a calculated one from the Materials Project"}, "values": {"electron_mass_mₑ": "over 50", "electron_masses_by_direction_mₑ": {"in the ab plane": "over 50", "along c": "over 50"}, "electron_density_of_states_mass_mₑ": 13, "effective_density_of_conduction_states_at_300_K_per_cm3": 1.1e+21, "distance_to_the_next_conduction_band_of_its_spin_eV": 2.52, "hole_mass_mₑ": "over 50", "hole_masses_by_direction_mₑ": {"in the ab plane": "over 50", "along c": "over 50"}, "hole_density_of_states_mass_mₑ": 13, "effective_density_of_valence_states_at_300_K_per_cm3": 1.2e+21, "distance_to_the_next_valence_band_of_its_spin_eV": 0.53}, "ground_state": {"method": "r²SCAN", "program": "dft", "energy_above_hull_meV_per_atom": 50, "magnetic_order": "antiferromagnetic"}, "notes_on_the_results": {"notes": ["Electrons: 210 mₑ in the ab plane and 430 along c, with a harmonic mean of 250. Their density-of-states mass, with all bands and valleys, is 12.7 mₑ. At the edge's own wavevector, the next band of its spin lies 3.63 eV higher. Among the states within 0.1 eV of the edge, that vertical distance falls to about 2.52 eV.", "Holes: 190 mₑ in the ab plane and over 100000 along c, with a harmonic mean of 290. Their density-of-states mass, with all bands and valleys, is 13.3 mₑ. At the edge's own wavevector, the next band of its spin lies 0.53 eV lower. Among the states within 0.1 eV of the edge, that vertical distance is no smaller.", "The gap of these bands, 1.39 eV, is well under HSE06's, 3.96, but HSE06 can overstate the gaps of such compounds, so either may be the nearer.", "The remaining notes are on the crystal's structure and ground state.", "Without a U, the gap in r²SCAN of a compound with moments on an open d shell can be several times too narrow."], "on_the_method": {"known_error": "We have no test on magnets or on bands as narrow as its electrons' and holes', whose masses depend strongly on the functional, and whose real carriers often hop as small polarons."}}, "run_times": {"this_property": ["r²SCAN single point with band energies, 9 runs (128 atoms, 54 k-points, spin-polarised): from 95 s (bands at 1 k-point) to 19 min (bands at 108 k-points) on 16 vCPUs, summing to 86 min.", "BoltzTraP2, band interpolation and Boltzmann transport (128 atoms, 4 bands, 14 irreducible k-points): 2 s on 4 vCPUs (AMD EPYC).", "Together these used 23 vCPU-hours."]}}